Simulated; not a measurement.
{"formula": "LaNbO4", "space_group": "I4_1/a", "property": "point defect", "of": {"defect": "O vacancy"}, "method": {"name": "HSE06 supercell at one k-point, with the atoms held where r²SCAN left them after a search in PBEsol, and corrected for its size, with a higher spin's energy counted from its closed shell's by a second code", "program": "VASP 6.6.1, with our DFT code for the band gap and the permittivities, our DFT code for the energy of a higher spin against its closed shell, and pydefect 0.10.1 for the correction", "known_error": "Seven anion vacancies' levels were 0.5 eV from measured ones on average. None of those checks against measurement had a state whose energy was counted from its closed shell's by a second code, as one is here."}, "notes": ["Charges from +2 to −2 were calculated, in a supercell of 60 atoms whose images lie 10.3 Å apart. There, at one mean-value k-point, away from Γ, VASP relaxed ten defect structures with PBEsol, and then, with r²SCAN, the best at each charge that the defect held. A relaxation stops, often at its first step in the second functional, once it is predicted to gain under 4 meV more in the first or 8 meV in the second, and that gain is counted. One that runs out of steps may have up to 50 meV left. The size correction (after Kumagai and Oba) uses a static permittivity of 13.6 to 18.4 by axis.", "The remaining notes are on the crystal's structure and ground state.", "In a wide-gap oxide of Ti, V, Nb, Ta, Mo or W, the gap in r²SCAN is typically 0 to 15% below the measured edge of absorption, by our tests."], "caution": "Some of these results are doubtful; see the notes after them.", "structure": {"origin_choice": 2, "cell": {"a": 5.406, "c": 11.625}, "sites": [["La", "4a", 0, 0.25, 0.125], ["Nb", "4b", 0, 0.25, 0.625], ["O", "16f", 0.1609, 0.0067, 0.7109]], "relaxed_in": "r²SCAN", "starting_structure": "a calculated one from the Materials Project"}, "values": {"host_band_gap_eV": 5.78, "stable_charges": [2, 1, 0, -1, -2], "transition_levels": [{"charges": "+2/+1", "above_valence_band_eV": 3.65, "below_conduction_band_eV": 2.13}, {"charges": "+1/0", "above_valence_band_eV": 3.99, "below_conduction_band_eV": 1.79}, {"charges": "0/-1", "above_valence_band_eV": 5.09, "below_conduction_band_eV": 0.68}, {"charges": "-1/-2", "above_valence_band_eV": 5.26, "below_conduction_band_eV": 0.52}]}, "ground_state": {"method": "r²SCAN", "program": "our DFT code", "energy_above_hull_meV_per_atom": 0, "magnetic_order": "none"}, "notes_on_the_results": {"notes": ["VASP then ran HSE06 on five of the defect's structures and on the perfect cell, with the atoms held. Those are the states that were stable in r²SCAN or might become so, and the hybrid hasn't tested any other charge. The valence-band top is the perfect cell's highest level, moved by r²SCAN's step from its k-point to the true top, and the gap of 5.8 eV is HSE06's by our DFT code.", "As the Fermi level rises through the gap, the defect's charge goes from +2 to +1, then 0, then −1, then −2. (+2/+1) lies 3.65 eV above the valence-band top and 2.13 eV below the conduction-band bottom. (+1/0) lies 3.99 eV above the valence-band top and 1.79 eV below the conduction-band bottom. (0/−1) lies 5.09 eV above the valence-band top and 0.68 eV below the conduction-band bottom. (−1/−2) lies 5.26 eV above the valence-band top and 0.52 eV below the conduction-band bottom.", "At a charge of +2, its nearest Nb (at first 1.87 Å away) moves about 0.9 Å outwards. At a charge of +1, with one unpaired electron and 78% of the atoms' spin on one Nb, its nearest Nb (at first 1.87 Å away) moves by under 0.05 Å on average. At a charge of 0, its nearest Nb (at first 1.87 Å away) moves about 0.05 Å inwards. At a charge of −1, with one unpaired electron and 89% of the atoms' spin on one Nb, its nearest Nb (at first 1.87 Å away) moves about 0.15 Å inwards. At a charge of −2, with two unpaired electrons and 76% of the atoms' spin on two Nb, its nearest Nb (at first 1.87 Å away) moves about 0.15 Å inwards.", "Where a closed shell's last filled and first empty orbitals lay close in energy and were at least partly localised, our DFT code relaxed it in r²SCAN both without spin and as a triplet. For the charge of −2, where they lay 0.34 eV apart, the triplet was then relaxed in VASP too, and there it lies 0.21 eV lower than the closed shell, and so takes its place. Our DFT code then ran HSE06 on both spins, each held at its own structure in r²SCAN. The higher spin's energy is VASP's for the closed shell plus our DFT code's difference, and its atoms' spins are our DFT code's, by Hirshfeld's partition. In HSE06 the triplet at −2 is 0.51 eV lower than the closed shell, and takes its place. No state with opposed spins and no net moment was sought.", "At a charge of −2, HSE06 leaves a force of 1.0 eV/Å, net of any in the perfect cell, on an atom, so that state might gain up to some tenths of an eV by relaxing.", "Each charge's spin was chosen in PBEsol, unless a triplet was run as above, and at a k-point that splits degenerate levels, so a higher one may be the true one.", "The charge −1 is stable by only 0.08 eV, which is within this method's error, so it may not be stable at all. In the study in r²SCAN, the last electron at a charge of −1 and −2 is bound hardly more deeply, if at all, than one that traps itself in the perfect crystal, which gains 0.74 eV with its self-interaction avoided. So it may belong or pass to the host, and those charges may not be stable. In such a compound of Nb, HSE06's gap may be too wide as well as too narrow, and the levels' depths err with it."]}, "run_times": {"this_property": ["Our DFT code, r²SCAN single point (12 atoms, 75 k-points): 7 s on 4 vCPUs (AMD EPYC).", "Our DFT code, HSE06 single point with band energies (12 atoms, 32 k-points, bands at 4 k-points): 38 s on 16 vCPUs (AMD EPYC).", "Our DFT code, r²SCAN single point with band energies (12 atoms, 128 k-points, bands at 4 k-points): 9 s on 4 vCPUs (AMD EPYC).", "Our DFT code, r²SCAN DFPT Γ-point phonons, permittivity and Born charges with their ground state (12 atoms, 75 k-points, further k-points of its own for the field's response): 29 s on 16 vCPUs (AMD EPYC).", "pydefect, finite-size charge corrections, 19 runs: 2 to 4 s each on 4 vCPUs (AMD EPYC), summing to 51 s.", "Our DFT code, r²SCAN relaxation of a supercell's atoms, to compare its spins, 2 runs (59 atoms, 1 k-point): 3.8 min (5 steps) and 12 min (spin-polarised, 8 steps) on 4 vCPUs (Intel Xeon).", "Our DFT code, HSE06 single point of a supercell, to compare its spins, 2 runs (59 atoms, 1 k-point): 2.4 min and 3.9 min (spin-polarised) on 4 vCPUs (Intel Xeon).", "Its runs, timed or not, include those on the perfect crystal, and the semilocal search for the defect's structures."]}}